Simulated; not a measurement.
{"formula": "Ca2ZnAsP", "space_group": "Cmc2_1", "property": "electronic permittivity and Born charges", "method": {"name": "HSE06 perturbation theory, with the ions held, on the structure from r²SCAN", "program": "dft", "known_error": "In our tests of HSE06 on 19 crystals without moments, the electronic permittivity was typically 2% from the measured one, and at worst 35% too low."}, "notes": ["The indices and the reflectance, at normal incidence, hold well below the gap and above the vibrations, and the polarisability is by Clausius and Mossotti's relation. A single permittivity is a mean over directions, and the single index and the reflectance follow from the mean electronic permittivity. The principal indices are listed lowest first, and the birefringence is their spread.", "Tensors have x along a and y in the plane of a and b, and a Born tensor is that of the atom at its site's listed position, with a row for each direction of the field. An element's sites are numbered in the structure's order.", "The structure's stability wasn't tested in HSE06.", "The remaining notes are on the crystal's structure and ground state.", "The gap in r²SCAN is typically 20 to 30% too narrow, by our tests."], "caution": "Some of these results are doubtful; see the notes after them.", "values": {"electronic_permittivity": 8.36, "refractive_index": 2.89, "principal_refractive_indices": [2.873, 2.876, 2.925], "birefringence": 0.052, "reflectance_below_the_gap": 0.236, "electronic_polarisability_Å3_per_formula_unit": 19.3, "electronic_permittivity_tensor": [[8.55, 0, 0], [0, 8.27, 0], [0, 0, 8.25]], "born_charges_e": [{"site": "Ca1", "mean": 2.01, "tensor": [[2.27, 0, 0], [0, 1.48, -0.19], [0, -0.16, 2.27]]}, {"site": "Ca2", "mean": 2.45, "tensor": [[2.27, 0, 0], [0, 3.11, -0.44], [0, -0.54, 1.98]]}, {"site": "Zn", "mean": 1.67, "tensor": [[1.91, 0, 0], [0, 1.46, -0.12], [0, 0.23, 1.63]]}, {"site": "As", "mean": -2.97, "tensor": [[-3.26, 0, 0], [0, -3.08, -0.21], [0, 0, -2.57]]}, {"site": "P", "mean": -3.16, "tensor": [[-3.19, 0, 0], [0, -2.97, 0.47], [0, 0.3, -3.31]]}]}, "structure": {"cell": {"a": 4.141, "b": 15.839, "c": 6.933}, "sites": [["Ca", "4a", 0, 0.0289, 0], ["Ca", "4a", 0, 0.1999, 0.3196], ["Zn", "4a", 0, 0.4071, 0.1498], ["As", "4a", 0, 0.1711, 0.7435], ["P", "4a", 0, 0.4391, 0.7925]], "relaxed_in": "r²SCAN", "starting_structure": "a calculated one from the Open Quantum Materials Database"}, "ground_state": {"method": "r²SCAN", "program": "dft", "energy_above_hull_meV_per_atom": 5, "magnetic_order": "none"}, "notes_on_the_results": {"notes": ["Those differ slightly, which adds to the error of any difference between the runs, and can by itself fail a check.", "The field's k-mesh was a little too coarse. So HSE06's response is corrected by two thirds of the change that r²SCAN shows from that mesh to a converged one, since HSE06's electronic permittivity changed by about that share in our tests. Uncorrected, the mean electronic permittivity is 8.13.", "Where the gap without exact exchange is narrow or closed, as it is here, HSE06's electronic permittivity can be far off."]}, "run_times": {"this_property": ["HSE06 single point (10 atoms, 40 k-points): 15 s on 16 vCPUs (AMD EPYC).", "HSE06 DFPT permittivity and Born charges with their ground state (10 atoms, 40 k-points): 9.5 min on 32 vCPUs (Intel Xeon).", "r²SCAN DFPT permittivity and Born charges with their ground state (10 atoms, 40 k-points): 43 s on 16 vCPUs (AMD EPYC).", "r²SCAN DFPT permittivity and Born charges with their ground state (10 atoms, 135 k-points, further k-points of its own for the field's response): 25 s on 16 vCPUs (AMD EPYC).", "Together these used 5.4 vCPU-hours."]}}